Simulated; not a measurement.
{"formula": "LaScGe2O7", "space_group": "C2", "property": "band gap under pressure", "method": {"name": "r²SCAN, from cells of slightly less and more volume with the shape and atoms relaxed, at 0 K", "program": "dft", "known_error": "In our tests of r²SCAN on nine mostly stiff crystals without moments, the gap's dE/d ln V was on average 1.0 eV from the measured one and its dE/dP 7 meV per GPa, though a soft crystal's error per GPa can be many times that."}, "notes": ["The remaining notes are on the crystal's structure and ground state.", "The gap in r²SCAN is typically 20 to 30% too narrow, by our tests."], "caution": "Some of these results are doubtful; see the notes after them.", "values": {"gap_slope_with_pressure_meV_per_GPa": null, "gap_slope_with_log_volume_eV": null, "least_direct_gap_slope_with_log_volume_eV": null, "hydrostatic_bulk_modulus_GPa": 115}, "structure": {"cell": {"a": 7.082, "b": 8.912, "c": 4.857, "beta": 100.08}, "sites": [["La", "2a", 0, 0, 0], ["Sc", "2a", 0, 0.5963, 0], ["Ge", "4c", 0.2228, 0.2788, 0.4229], ["O", "2b", 0, 0.2075, 0.5], ["O", "4c", 0.115, 0.7853, 0.2654], ["O", "4c", 0.1969, 0.4443, 0.228], ["O", "4c", 0.2242, 0.6298, 0.7859]], "relaxed_in": "r²SCAN", "starting_structure": "a calculated one from the Alexandria database"}, "ground_state": {"method": "r²SCAN", "program": "dft", "energy_above_hull_meV_per_atom": 10, "band_gap_eV": 4.66, "magnetic_order": "none"}, "notes_on_the_results": {"notes": ["With 2% less and more volume (steps of 0.02 in ln V), and the shape and atoms relaxed, the pressure changes by +2.30 and −2.30 GPa, which is a bulk modulus of 115 GPa. Each 1% of volume changes a by 0.15%, b by 0.62% and c by 0.30%, and the angles too.", "The r²SCAN gap changes by +16 meV when squeezed and by −61 meV when stretched. Those make no single slope. The squeezed side alone gives a dE/d ln V of −0.78 eV and the stretched side −3.06, and neither counts as a result.", "The least direct gap changes by +48 meV when squeezed and by −61 meV when stretched. Those make no single slope. The squeezed side alone gives a dE/d ln V of −2.40 eV and the stretched side −3.06, and neither counts as a result."]}, "run_times": {"this_property": ["r²SCAN relaxation in a fixed cell, 9 runs (11 atoms, 288 k-points): from 15 s (1 step) to 32 s (5 steps) on 16 vCPUs (AMD EPYC), summing to 3.7 min.", "r²SCAN single point with band energies, 3 runs (11 atoms, 75 k-points, bands at 44 k-points): 12 to 13 s each on 4 vCPUs (AMD EPYC), summing to 38 s.", "Together these used 62 vCPU-minutes."]}}